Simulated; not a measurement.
{"formula": "Rb4FeS4", "space_group": "P4_2/nmc", "property": "magnetocrystalline anisotropy and orbital moments", "method": {"name": "r²SCAN with spin–orbit coupling, in the projected form, by second variation", "program": "dft", "known_error": "Our tests hardly cover such a crystal, and so don't give its error. r²SCAN has no unique form for spins that can tilt. On 60 random magnets with small cells, in the DFT code but with older PAW data and coarser k-meshes, the spin–orbit part in its multicollinear form, which we trust less, differed from the projected form's by a median of 21%, and had the other sign for 6. In the projected form, second variation came within 10% of self-consistent runs for 56 of the 58 of those that had both."}, "notes": ["None of the insulators with first-row d³ or high-spin d⁵ ions that we set against measurement had a measured anisotropy over 0.3 meV per magnetic atom. Where the calculated one was larger, PBE and r²SCAN have differed by as much as a factor of two or three.", "The anisotropy is for 0 K, and includes the dipolar energy. We haven't tested the orbital moments against measurements.", "The remaining notes are on the crystal's structure and ground state.", "r²SCAN+rVV10 can choose the wrong magnetic order, or give one to a crystal that really has none."], "caution": "Some of these results are doubtful; see the notes after them.", "values": {"anisotropy_constant_MJ_per_m3": 0.34, "anisotropy_energy_meV_per_magnetic_atom": 0.59, "easy_axis": "c", "direction_is_clear_of_the_known_error": null, "spin_magnetisation_T": 0.17, "orbital_moments_μB": {"spins along c": {"Fe": 0.023, "S": 0.004}, "spins along a": {"Fe": 0.036, "S": -0.002}}}, "structure": {"origin_choice": 2, "cell": {"a": 9.16, "c": 6.708}, "sites": [["Rb", "8g", 0.25, 0.0252, 0.597], ["Fe", "2a", 0.75, 0.25, 0.75], ["S", "8g", 0.25, 0.5411, 0.0871]], "relaxed_in": "r²SCAN+rVV10", "starting_structure": "a calculated one from the Alexandria database"}, "ground_state": {"method": "r²SCAN+rVV10", "program": "dft", "energy_above_hull_meV_per_atom": 69, "magnetic_order": "ferromagnetic"}, "notes_on_the_results": {"notes": ["These values may be far off, even in sign, since it is an insulator whose Fe has 4 of one spin's d orbitals, and none of the other's, over 80% full.", "Spin–orbit coupling is added to the collinear state by second variation. In r²SCAN the spin moments within atomic spheres are Fe 3.06, S 0.08 μB. Without spin–orbit coupling, and on a rough k-mesh, the gap is about 0.2 eV.", "The easy axis comes out as c. Spins at right angles to it, along a, cost 0.59 meV per magnetic atom more, so K = 0.336 MJ/m³.", "In meV per magnetic atom, the energy along a less that along c is made of +0.59 from spin–orbit coupling in second variation and +0.00 from the dipolar fields between the atoms (without a sample's shape). Half the change in each element's spin–orbit energy is Rb +0.00, Fe +0.75, S −0.17. That splits what two elements cause together equally between them, and would add up to the first part if second order were exact.", "Orbital moments are means over a site's atoms, projected on orthogonalised (Löwdin) atomic orbitals, in second variation, and positive where parallel to the atom's spin.", "The anisotropy field 2|K|/M would be 5.1 T and the hardness 3.92, but no field, magnetic hardness or energy product is given as a value where μ₀M is under 0.2 T.", "The dipolar part is summed over the spin density of the run without spin–orbit coupling. It leaves out each atom's field on itself, taking an atom to be all the points that lie nearest to it.", "In its projected form, r²SCAN sees the spin density only along the direction that is being tested, so a tilt of the spins away from that direction has no exchange field.", "The finest k-mesh has 288 points, with a smearing of 0.05 eV. The directions are compared by their free energies at that smearing. The PAW data and the cutoff, of 561 eV, are the defaults of the DFT code.", "The remaining notes are on the crystal's structure and ground state.", "Calculated moments can open a gap as narrow as this crystal's in one that is really a metal, as r²SCAN's do in TaSe₂, though a real gap may also be wider."]}, "run_times": {"this_property": ["r²SCAN single point (18 atoms, 36 k-points, spin-polarised): 57 s on 4 vCPUs (Intel Xeon).", "NumPy and SciPy, dipolar sum over the spin density: 54 s on 4 vCPUs (Intel Xeon).", "r²SCAN single point with force-theorem magnetic anisotropy, continued from the converged state (18 atoms, 36 k-points, 288-point k-mesh for the non-self-consistent bands, spin-polarised): 6.3 min on 4 vCPUs (Intel Xeon).", "Together these used 32 vCPU-minutes."]}}